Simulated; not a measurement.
{"step": "MoHCp(CO)3* → MoCp(CO)3* + H*", "covered_by": "O*, 20 in the cell, or 11.4 a nm²", "abbreviations": {"Cp": "cyclopentadienyl, C5H5"}, "face": "Mo(110)", "about": "Part of a network of reactions for the thermal atomic layer deposition of Mo on itself. The slab was cut from the crystal at rev-vdW-DF2's lattice (a = 3.149 Å), and is 6.7 Å thick, with its lowest 50% of atoms held. In rev-vdW-DF2's tests of this slab with Cl, CO and an adatom, a finer k-mesh than the energies' moved an energy of adsorption by up to 0.03 eV (1.5%), a wider cell (where the site was the same) by 0.02 eV (0.8%), and more held layers by 0.02 eV (0.9%), where the percentages are of those energies' mean size. ", "method": "Plane-wave PAW DFT in our DFT code. rev-vdW-DF2 made the structures and vibrations, from starts that learned potentials proposed, and r²SCAN+rVV10, optB88-vdW and RPBE are single points on those structures. optB88-vdW is close kin to rev-vdW-DF2, so their agreement shows little. RPBE has no dispersion, so it binds large fragments too weakly, to the slab and to each other. A star marks what is adsorbed. Energies are electronic, with no zero-point energy unless they say so. PET-MAD ran with D3 dispersion. The slab is Mo100, with its lowest 50 atoms held, in a cell of 1.75 nm² by 25 Å, with a dipole correction. Its k-mesh is 2×2 shifted for structures and 3×3 for energies, which are extrapolated from a Gaussian smearing of 0.2 eV. Each energy had a search for lower electronic states. rev-vdW-DF2's also tested for a magnet, and the other methods have spin only where it found one. In a bond or a structure the slab's atoms are marked (s) and the layer's (l), and z is from the slab's highest atom under the layer alone. Atoms count as bonded within 1.22 times the sum of their covalent radii plus 0.1 Å, and hollows of different stacking aren't told apart. Wavenumbers are with the slab held still, so by the reduced mass the stretch of a bond to one of its atoms is too low, by up to about half where that atom is much the lighter. The layer is held still too, so the stretch of a heavy atom's bond to one of its light atoms can be several times too low. The layer's copies are spectators, and whatever the equation names is added to them. Every structure has that same count, which stay whole on the slab but are arranged anew, and its energy is taken against the layer alone, as its own search arranged it, which needn't be the lowest way. What is added can squeeze the spectators into the rest of a small cell, which can cost more than on a wide face at this coverage. Only a metal atom that is added, bare or in a complex, may bond to spectators, and not if one of its ligands is their like. Any other bond to one counts as another species, and so as another step. Whether such a layer would form, or last at a process's temperature, isn't tested here. Each reactant and product is at its lowest found, in a cell of its own with the whole layer. But MoHCp(CO)3* was sought by landing the free molecule, so a lower form may lie behind a barrier. A path may pass through such a form, and the values still count from the given one.", "the_layer_alone_in_rev-vdW-DF2": {"copies_by_their_bonds": {"O to 3 Mo": 16, "O to 4 Mo": 4}}, "search": "The learned potential PET-MAD began 18 scans and 40 guesses with the bonds half made, tried tops in 64 further arrangements of the spectators, and refined the lowest. Another search began from a low pose of MoHCp(CO)3* that DFT had relaxed, and DFT also tried pulling that apart. DFT tried only the lowest few paths, and a lower one may exist. Moves between sites, of the spectators too, are taken to be faster than the step.", "known_errors": ["Against 15 barriers of small molecules on Ru, Rh, Ir and NiAl, derived from measurements (three are those of functionals that match molecular beams, one of them RPBE), the mean absolute error was 0.41 eV (46% of the mean size) in rev-vdW-DF2, 0.50 (55%) in r²SCAN+rVV10, 0.35 (39%) in optB88-vdW and 0.16 (18%) in RPBE. On average rev-vdW-DF2 put the 7 from the gas 0.56 eV (77%) too low, the 5 splittings on the surface 0.29 eV (31%) too low and the 3 recombinations 0.28 eV (22%) too high. In rev-vdW-DF2, 29 differences between them of over 0.2 eV (0.87 on average) were 58% off, and 86% had the right sign. So rev-vdW-DF2 missed our pass mark (0.2 eV and 25%, with differences under 50% off and 85% right in sign). RPBE met it. Trends between faces are barely tested. No measured case had a halogen, a precursor or a large ligand, or was on Mo or a silicide.", "In all 26 whole reactions that were checked against tabulated enthalpies (of metal halides, carbonyls and RuO₄), all four methods put the way from the gaseous precursor to the film too far uphill, by a mean 1.6 to 1.9 eV a molecule (47% to 57% of the mean size). Their spread doesn't show this error, and how it's shared among the steps is unknown.", "That check is of clean faces. Among spectators only two values were checked, water's binding among O on Ru and CO's barrier to burning among O on Rh (with 0.44 of a layer, against the measured 0.5), and the mean absolute error was 0.18 eV (20% of the mean size) in rev-vdW-DF2, 0.33 (37%) in r²SCAN+rVV10, 0.18 (21%) in optB88-vdW and 0.27 (30%) in RPBE. These are too few for a pass.", "A lower arrangement may exist. A fragment that is no step's reactant has seldom had such a start.", "Of 161 random states and tops on covered faces, a search twice as long from another seed found one lower by over 0.1 eV for 29 (18%), by 1.12 eV at most, and only a higher one for 25. It found one for 1 of the 2 that had none.", "In 14 random cases with no spin in the narrower cells, VASP's r²SCAN+rVV10 gave the saddles' heights over their two ends within 0.008 eV of this program's on average (1.0% of their mean size), and 0.04 eV at worst."], "outcome": "The top is a saddle that was converged on DFT's forces, with a negative curvature along its mode. DFT relaxations from its two sides gave the structures before and after it. Those could stop at 0.05 eV/Å, so either may be a shelf and no true minimum. The Mo–H distance is already 2.29 Å in the minimum before this saddle, as such a bond is stretched in the reactant too.", "top_above_the_reactants_eV": {"covered": {"rev-vdW-DF2": 0.64, "r²SCAN+rVV10": 0.64, "optB88-vdW": 0.66, "RPBE": 0.7, "range": "0.06 eV, 9% of their mean size (0.02 eV without RPBE)"}, "clean": {"rev-vdW-DF2": 0.01, "r²SCAN+rVV10": 0.01, "optB88-vdW": 0.01, "RPBE": 0.01}}, "top_above_the_free_molecule_eV": {"covered": {"rev-vdW-DF2": -2.25, "r²SCAN+rVV10": -2.74, "optB88-vdW": -2.13, "RPBE": 0.31, "range": "3.05 eV, 164% of their mean size (0.61 eV without RPBE)", "signs": "differ, but only by RPBE's"}, "clean": {"rev-vdW-DF2": -5.47, "r²SCAN+rVV10": -5.97, "optB88-vdW": -5.22, "RPBE": -2.88}}, "rise_of_the_top_from_the_clean_face_eV": {"rev-vdW-DF2": 3.21, "r²SCAN+rVV10": 3.23, "optB88-vdW": 3.1, "RPBE": 3.19, "range": "0.13 eV, 4% of their mean size (0.13 eV without RPBE)", "signs": "agree"}, "entrance": "PET-MAD pressed the molecule through the layer onto the slab and lifted it off in several ways, and DFT relaxed only the highest point of the lowest one or two, with the height of its centre held and springs that keep its bonds from stretching far, which can raise it. A point whose layer then moved by over 0.8 Å is passed over, so the easiest way in may be lower. It lay 2.9 Å from the slab, and at -0.38 eV against the free molecule in rev-vdW-DF2. So no clear barrier over the gas was seen, but the potential may hide one further in.", "rates": {"about": "By transition-state theory, at kT/h over the highest in free energy of the top and the two sides, with no tunnelling, diffusion or count of equivalent paths. Where two fragments meet, a constant is per site, and is to be multiplied by both coverages. The adsorbate's atoms vibrate harmonically on a rigid slab, with imaginary modes and those under 50 cm⁻¹ raised to that, which understates the entropy of what is loosely bound. They leave out the layer's own vibrations and the entropy of its arrangements. The products apart have no energy here, so no rise to them is counted.", "°C": [200, 300, 400], "forward": {"rev-vdW-DF2_zero_point_change_to_the_top_eV": 0.0, "rev-vdW-DF2_prefactor_over_the_top_at_300_°C_per_s": "6.6e+12", "log10_rate_constant_per_s": {"rev-vdW-DF2": [5.9, 7.2, 8.0], "r²SCAN+rVV10": [5.9, 7.2, 8.0], "optB88-vdW": [5.7, 7.0, 7.9], "RPBE": [5.3, 6.6, 7.6], "range": [0.6, 0.6, 0.4], "range_without_RPBE": [0.2, 0.2, 0.1]}}, "from_the_gas": {"about": "Of an ideal gas that is trapped at every collision, and then either leaves or takes this step, on 15 sites a nm². It assumes a free way to where the path begins, which may be a ready hole in the layer, so the real chance may be orders of magnitude lower.", "collisions_per_site_and_s_at_10_Pa": [5100.0, 4700.0, 4300.0], "log10_chance_per_collision_if_the_way_in_is_free": {"rev-vdW-DF2": [0.0, 0.0, 0.0], "r²SCAN+rVV10": [0.0, 0.0, 0.0], "optB88-vdW": [0.0, 0.0, 0.0], "RPBE": [-10.6, -9.9, -9.4], "range": [10.6, 9.9, 9.4], "range_without_RPBE": [0.0, 0.0, 0.0]}}}, "in_rev-vdW-DF2": {"apart": {"MoHCp(CO)3*": "Mo to 4 Mo; C to 3 Mo; O to 2 Mo; C to 1 Mo; H to 3 Mo", "H*": "H to 3 Mo"}, "along_the_path": {"before": {"eV_against_the_top_on_the_structures_mesh": -0.64, "parting_Mo1–H18_Å": 2.29, "bonded": "Mo to 4 Mo; C to 3 Mo; O to 2 Mo; C to 1 Mo; H to 3 Mo"}, "top": {"eV_against_the_top_on_the_structures_mesh": 0.0, "parting_Mo1–H18_Å": 3.38, "bonded": "Mo to 4 Mo; C to 3 Mo; O to 2 Mo; C to 1 Mo; H to 4 Mo"}, "after": {"eV_against_the_top_on_the_structures_mesh": -0.04, "parting_Mo1–H18_Å": 3.87, "bonded": "Mo to 4 Mo; C to 3 Mo; O to 2 Mo; C to 2 Mo; H to 4 Mo"}}, "at_the_top": {"bonds_to_the_slab_Å": {"Mo1–Mo(s)": [2.81, 3.18, 3.21, 3.21], "C12–Mo(s)": [2.06, 2.15, 2.33], "O13–Mo(s)": [2.12, 2.23], "C16–Mo(s)": [2.58], "H18–Mo(s)": [1.79, 1.8, 1.94, 2.14]}, "own_bonds_Å": {"Mo1–C2": 2.34, "Mo1–C4": 2.41, "C2–C4": 1.42, "Mo1–C6": 2.38, "C4–C6": 1.43, "Mo1–C8": 2.32, "C6–C8": 1.42, "Mo1–C10": 2.29, "C2–C10": 1.43, "C8–C10": 1.44, "Mo1–C12": 2.23, "C12–O13": 1.35, "Mo1–C14": 2.0, "C14–O15": 1.15, "Mo1–C16": 2.03, "C16–O17": 1.18}, "bader_charge_e": -1.38, "bader_charges_e": {"Mo1": 1.13, "C2": -0.11, "C4": -0.12, "C6": -0.1, "C8": -0.11, "C10": -0.12, "C12": -0.28, "O13": -1.03, "C14": 0.89, "O15": -1.07, "C16": 0.6, "O17": -1.07}, "work_function_eV": {"the_layer_alone": 6.07, "with_it": 5.47}, "wavenumbers_cm-1": "386i 46 64 67 74 112 114 120 137 153 169 303 316 331 338 358 363 382 427 432 435 463 495 513 538 589 594 758 816 820 840 858 861 923 934 995 1002 1046 1055 1068 1112 1244 1350 1354 1411 1414 1812 2001 2048 3132 3138 3147 3155 3165", "to_the_nearest_spectators_Å": ["H5–O(l) 2.31", "H5–O(l) 2.43", "O13–O(l) 2.56"], "structure_Å": "Mo1 0.00 0.00 2.33; C2 1.06 -1.51 3.77; H3 2.12 -1.73 3.68; C4 0.00 -2.26 3.17; H5 0.12 -3.18 2.61; C6 -1.23 -1.64 3.53; H7 -2.22 -1.97 3.22; C8 -0.95 -0.54 4.38; H9 -1.69 0.11 4.85; C10 0.47 -0.46 4.53; H11 1.01 0.27 5.13; C12 -1.90 0.16 1.19; O13 -3.20 0.23 1.59; C14 -0.34 1.82 3.09; O15 -0.46 2.76 3.74; C16 1.89 0.74 2.26; O17 2.88 1.07 2.80; H18 0.88 -2.08 -0.19; Mo(s) -0.73 -1.01 -0.19; Mo(s) -1.36 1.76 0.02; Mo(s) 2.04 -0.70 -0.04; Mo(s) 1.24 1.73 -0.03; Mo(s) -3.42 -1.15 -0.01; Mo(s) -4.22 1.53 0.09; Mo(s) 1.08 -2.17 -2.32; Mo(s) 0.03 -3.65 -0.09; O(l) 1.41 -4.42 1.15; O(l) -1.32 -4.49 1.16; O(l) -5.69 0.65 1.16"}}, "doubts": ["Some of these results are doubtful; see the notes after them."], "notes_on_the_results": {"doubts": ["On PET-MAD 11 of 56 starts of MoHCp(CO)3* broke up, so it may split where it reaches the slab, as most of those starts put it in a ready hole in the layer. Its state is only the lowest that stayed whole.", "In rev-vdW-DF2 1 of 4 starts of MoHCp(CO)3* on the clean face didn't stay as they were. The lowest of those became MoCp(CO)3* + H*, 1.11 eV below the given state, which may be short-lived.", "On PET-MAD 49 of 112 starts of MoHCp(CO)3* on the clean face broke up, so it may split as it lands. Its state is only the lowest that stayed whole."]}, "run_times": ["a search for a fragment's layers with the learned potential PET-MAD (137 atoms): 3,365 s on 16 vCPUs (AMD EPYC).", "anneals by molecular dynamics, and relaxations with a learned potential, and not DFT (120 atoms): 127 s on one shared H100.", "relaxations with a learned potential, and not DFT (120 atoms): 2 s on one shared H100.", "rev-vdW-DF2 relaxation of a slab in our DFT code, 4 runs (120 atoms): 97 to 181 s each on 16 vCPUs (AMD EPYC).", "rev-vdW-DF2 single point on a slab in our DFT code, with a search for lower electronic states, 3 runs (120 atoms): 42 to 709 s each on 16 vCPUs (AMD EPYC).", "a search for a fragment's poses with the learned potential PET-MAD (118 atoms): 1,747 s on 16 vCPUs (AMD EPYC).", "a search for a step's saddles with the learned potential PET-MAD, 4 runs (118 to 138 atoms): 792 to 2,299 s each on 16 vCPUs (AMD EPYC, Intel Xeon).", "a search for a fragment's poses among spectators with the learned potential PET-MAD (138 atoms): 1,302 s on 16 vCPUs (AMD EPYC).", "rev-vdW-DF2 search for a saddle and its ends in our DFT code, with the learned potential PET-MAD choosing the steps, 4 runs (138 atoms): 1,470 to 4,861 s each on 16 vCPUs (AMD EPYC, Intel Xeon).", "r²SCAN+rVV10 single point on a slab in our DFT code, with a search for lower electronic states, 2 runs (120 to 138 atoms): 326 to 752 s each on 16 vCPUs (AMD EPYC, Intel Xeon).", "optB88-vdW single point on a slab in our DFT code, with a search for lower electronic states, 2 runs (120 to 138 atoms): 104 to 230 s each on 16 vCPUs (AMD EPYC, Intel Xeon).", "RPBE single point on a slab in our DFT code, with a search for lower electronic states, 2 runs (120 to 138 atoms): 114 to 190 s each on 16 vCPUs (AMD EPYC, Intel Xeon).", "rev-vdW-DF2 relaxation of a held top in our DFT code, with the learned potential PET-MAD choosing the steps (138 atoms): 142 s on 16 vCPUs (AMD EPYC).", "a run of our DFT code that needed more memory (138 atoms): 1,025 s on 16 vCPUs (Intel Xeon).", "rev-vdW-DF2 single point on a slab in our DFT code, with a search for lower electronic states (138 atoms): 877 s on 32 vCPUs (Intel Xeon).", "rev-vdW-DF2 force constants of an adsorbate by finite differences in our DFT code, 3 runs (138 atoms): 1,108 to 5,780 s each on 16 vCPUs (AMD EPYC, Intel Xeon)."]}